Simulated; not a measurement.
{"formula": "La3MgAlTe7", "space_group": "P6_3", "property": "spin–orbit splittings at the band edges", "method": {"name": "r²SCAN with spin–orbit coupling", "program": "dft", "known_error": "In our tests on 11 semiconductors with no atom heavier than tellurium, r²SCAN's split-off energies were typically 5% under the measured ones (in Carrier and Wei, arXiv:cond-mat/0403409), while its gaps are usually too narrow, and its spin splittings have had only one test against measurement (Sakano et al., arXiv:1205.3005)."}, "notes": ["The bands, and so the gap, were made self-consistent with spin–orbit coupling, with no atom moved.", "Coordinates of k are in the reciprocal axes of the conventional cell.", "The remaining notes are on the crystal's structure and ground state.", "The gap in r²SCAN+rVV10 is typically 20 to 30% too narrow, by our tests.", "With spin–orbit coupling a gap in r²SCAN+rVV10 is usually too narrow, so it needn't be nearer the real one than the gap without."], "caution": "The crystal's structure or ground state is in some doubt; see the notes after the results.", "structure": {"cell": {"a": 11.243, "c": 6.983}, "sites": [["La", "6c", 0.1565, 0.3762, 0], ["Mg", "2a", 0, 0, 0.3038], ["Al", "2b", "1/3", "2/3", 0.4111], ["Te", "2b", "1/3", "2/3", 0.7827], ["Te", "6c", 0.1051, 0.2469, 0.5631], ["Te", "6c", 0.0862, 0.565, 0.2707]], "relaxed_in": "r²SCAN+rVV10", "starting_structure": "a guess, made by putting other elements into another crystal's structure, and relaxing or resizing it with learned potentials"}, "values": {"r²SCAN_gap_without_the_coupling_eV": 1.75, "r²SCAN_gap_with_the_coupling_eV": 1.48, "valence_top_at": "near k = (0, 0, 0.02)", "conduction_bottom_at": "near k = (0, 0, 0.29)", "valence_spin_splitting_meV": 6, "valence_spin_splitting_coefficient_α_eV_Å": 0.15, "conduction_spin_splitting_meV": 13}, "ground_state": {"method": "r²SCAN+rVV10", "program": "dft", "energy_above_hull_meV_per_atom": 0, "magnetic_order": "none"}, "notes_on_the_results": {"notes": ["Without the coupling, the valence edge at Γ has three levels within 17 meV. With it, the second pair of levels there lies 17 meV lower than the first, and the third 808 meV lower. The closest fit to one threefold level has a split-off energy of 799 meV. That doesn't count as a value, since without the coupling another level lies 684 meV lower, and the coupling here may be strong enough to mingle the two.", "Without the coupling, the conduction edge isn't a threefold level that lies clear of the other bands, so it gets no split-off energy.", "Spins at the valence edge: the band's two branches lie 5.6 meV apart. The edge lies 0.019 Å⁻¹ from Γ, where time reversal makes them meet, and 1.1 meV higher than the band there. Near Γ they part by 2αk, with a linear coefficient α of 0.15 eV Å along [0 0 1] and next to nothing across it. The spins keep mostly to one axis, along [0 0 1]. Their component along it makes up 100% of their squared length, with each direction of k weighted by its splitting squared. Rashba's pattern makes up 0% of the spins' squared length, with the same weights.", "Spins at the conduction edge: the band's two branches lie 13 meV apart. The edge lies 0.187 Å⁻¹ from A, where time reversal makes them meet, and 212 meV lower than the band there. That is more than the splitting, so the edge has been moved by something else, and no linear coefficient describes it. Close to A the band's branches part by 2αk, with α of 0.53 eV Å along [0 0 1] and next to nothing across it, which doesn't count as the edge's.", "The remaining notes are on the crystal's structure and ground state.", "The ground state's band edges weren't searched for again with spin–orbit coupling, so its gap with that may be too wide."]}, "run_times": {"this_property": ["r²SCAN single point (24 atoms, 16 k-points): 19 s on 4 vCPUs (AMD EPYC).", "r²SCAN single point (24 atoms, 96 k-points): 23 s on 16 vCPUs (AMD EPYC).", "r²SCAN single point with band energies, 2 runs (24 atoms, 16 k-points): 22 s (bands at 15 k-points) and 37 s (bands at 29 k-points) on 16 vCPUs (AMD EPYC).", "r²SCAN+SOC single point with band energies (24 atoms, 16 k-points, with a search for the band edges over many further k-points): 3.8 min on 16 vCPUs (AMD EPYC).", "Together these used 84 vCPU-minutes."]}}